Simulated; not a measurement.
{"formula": "YHgTl", "space_group": "P-3m1", "property": "electric field gradients and quadrupole couplings", "method": {"name": "r²SCAN", "program": "dft", "known_error": "These runs use's own PAW data, which differ from the ground state's."}, "notes": ["The gradients are for atoms at rest. Vzz is the tensor's principal value of largest size. A coupling is the size of eQVzz/h, for the isotope's tabulated quadrupole moment Q (Stone, IAEA, INDC(NDS)-0833, 2021).", "Spin–orbit coupling is left out, which can move the gradients at and beside Hg and Tl. In our tests it moved some heavy elements' by next to nothing, and Bi's in Bi₂Se₃ by over half.", "We haven't compared a gradient at Hg and Tl with measurement, so the known error doesn't cover it."], "caution": "Some of these results are doubtful; see the notes after them.", "values": {"sites": {"Y": {"Vzz_1e21_V_per_m2": -1.86, "asymmetry": 0.0}, "Hg": {"Vzz_1e21_V_per_m2": 28.5, "asymmetry": 0.0, "Vzz_axis": "along c (towards a neighbouring Tl)", "isotope": "201Hg", "quadrupole_coupling_size_MHz": 267, "highest_NQR_line_MHz": 134}, "Tl": {"Vzz_1e21_V_per_m2": 4.87, "asymmetry": 0.0}}}, "structure": {"cell": {"a": 4.831, "c": 7.65}, "sites": [["Y", "2c", 0, 0, 0.2321], ["Hg", "2d", "1/3", "2/3", 0.0265], ["Tl", "2d", "1/3", "2/3", 0.433]], "relaxed_in": "r²SCAN", "starting_structure": "a calculated one, made by putting other elements into a structure from the Materials Project or the Crystallography Open Database and relaxing it with the learned potential PET-OMat"}, "ground_state": {"method": "r²SCAN", "program": "dft", "energy_above_hull_meV_per_atom": 14, "magnetic_order": "none"}, "notes_on_the_results": {"notes": ["At Y and Tl, a coarser mesh of k-points may change the gradient by up to a quarter, or by 0.04 × 10²¹ V/m² where it is small."]}, "run_times": {"this_property": ["r²SCAN single point with electric field gradients (6 atoms, 3,179 k-points): 96 s on 4 vCPUs (Intel Xeon).", "r²SCAN single point with electric field gradients on a coarser k-mesh as a check (6 atoms, 1,521 k-points): 50 s on 4 vCPUs (Intel Xeon).", "Together these used 9.7 vCPU-minutes."]}}